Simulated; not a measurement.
{"formula": "Zr5IrCu4", "space_group": "P4/mmm", "property": "orbital make-up of the electronic states", "method": {"name": "r²SCAN, with Löwdin's projections of the states", "program": "our DFT code", "known_error": "In our tests on 61 crystals, our DFT code and VASP agreed within 0.05 eV on a centre and 1 point on a share nine times in ten, but another choice of orbitals often changes a share by 10 to 60% of itself, and typically moves a centre by 0.1 eV, or by 0.3 for an early metal's d and 0.7 for a metal's p."}, "notes": ["Our DFT code projects the states on free atoms' orbitals, made orthogonal by Löwdin's method, and our own script averages over energy, so counts and shares are approximate.", "A shell's centre is the mean energy of the middle 80% of its filled states, over all its element's atoms, and its marks are the means around their 10% and 90% points. Its count includes its share of the bonds, so a formally empty shell has one too.", "Energies are from the Fermi level, and states are counted down to −12 eV, or −17 for Zr 4d. A shell may have gaps between its marks, so its centre is a mean and needn't be a level. Weight in a distant band can pull a mark far out, and the centre too.", "Densities of states are of both spins, and are converged to about 5%, except beside narrow peaks and in dips. Those at the Fermi level are averaged over about 0.1 eV, so beside a steep edge they take in its tail.", "The rest of the states lies in shells that aren't named, such as most elements' outer s, or in no orbital, as between the atoms. Most metals' empty p shells aren't projected on, so their neighbours' counts and shares take in part of that weight.", "These states are calculated without spin–orbit coupling, which would split Ir 5d.", "The remaining notes are on the crystal's structure and ground state.", "r²SCAN can give a metal moments that are too large, or that the real one lacks, and can choose the wrong order."], "caution": "The crystal's structure or ground state is in some doubt; see the notes after the results.", "structure": {"cell": {"a": 3.293, "c": 16.089}, "sites": [["Zr", "1a", 0, 0, 0], ["Zr", "2g", 0, 0, 0.2004], ["Zr", "2g", 0, 0, 0.3996], ["Ir", "1d", 0.5, 0.5, 0.5], ["Cu", "2h", 0.5, 0.5, 0.0993], ["Cu", "2h", 0.5, 0.5, 0.3002]], "relaxed_in": "r²SCAN", "starting_structure": "a calculated one from the Alexandria database"}, "values": {"filled_shells": {"Zr 4d": {"electrons_per_atom": 3.2, "centre_eV": -2.25, "lower_mark_eV": -4.6, "upper_mark_eV": -0.3}, "Ir 5d": {"electrons_per_atom": 8.0, "centre_eV": -3.43, "lower_mark_eV": -4.8, "upper_mark_eV": -1.6}, "Cu 3d": {"electrons_per_atom": 9.6, "centre_eV": -3.35, "lower_mark_eV": -4.0, "upper_mark_eV": -2.5}}, "states_at_the_fermi_level_per_eV_per_atom": 0.62, "mean_states_per_eV_per_atom_in_ranges_from_the_fermi_level": {"−1.5 to 0 eV": 0.74, "−0.3 to 0 eV": 0.73, "0 to 0.3 eV": 0.73, "0 to 1.5 eV": 0.83}, "shares_at_the_fermi_level_percent": {"Zr 4d": 65, "Ir 5d": 9, "Cu 3d": 8, "the rest": 18}, "states_at_the_fermi_level_per_eV_per_atom_of_its_element": {"Zr 4d": 0.8, "Ir 5d": 0.54, "Cu 3d": 0.13}}, "ground_state": {"method": "r²SCAN", "program": "our DFT code", "energy_above_hull_meV_per_atom": 80, "magnetic_order": "antiferromagnetic", "kind_of_order_is_decided_in_this_method": false}, "notes_on_the_results": {"notes": ["Within 1.5 eV of the Fermi level the density of states, per eV and atom and averaged over about 0.1 eV, is highest (0.99) at −0.35 eV. Within 1.5 eV of the Fermi level it is lowest (0.45) at the lower end of that range.", "The remaining notes are on the crystal's structure and ground state.", "The magnetic order is undecided, since the lowest states are too close to rank with confidence."]}, "run_times": {"this_property": ["Our DFT code, r²SCAN single point with density of states (20 atoms, 363 k-points, 1,200-point k-mesh for the density of states, spin-polarised): 77 s on 16 vCPUs (AMD EPYC)."]}}